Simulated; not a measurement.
{"formula": "Rb4PuO4", "space_group": "C2/m", "property": "plasma frequency and Fermi velocity", "method": {"name": "r²SCAN+rVV10", "program": "The DFT code and BoltzTraP2 26.3.1", "known_error": "In our tests on 28 metals, its plasma frequencies missed the measured ones by 13% in the median and were mostly too high, most of all in the magnets Fe and FeSn, at 1.7 and 2.6 times the measured."}, "notes": ["BoltzTraP2 interpolated the bands from 391 irreducible k-points. The sums over the Fermi surface are at 300 K, without spin–orbit coupling. The plasma frequency is Drude's, unscreened. All electrons are taken to have one mean free path λ, which isn't calculated. Correlations that make electrons heavier are left out.", "In reality an actinide's 5f bands are much changed by spin–orbit coupling and by correlation, which are left out, so these figures are only a rough guide wherever those bands reach the Fermi level.", "These are the figures of the magnetic order that is given, and can change much with that order.", "The remaining notes are on the crystal's structure and ground state.", "A partly filled 5f shell has several states in r²SCAN, and a calculation can end in one that is up to 0.1 eV per atom above the lowest, with another gap and another ranking of the magnetic orders.", "r²SCAN+rVV10 can give a metal moments that are too large, or that the real one lacks, and can choose the wrong order."], "caution": "Some of these results are doubtful; see the notes after them.", "values": {"plasma_frequency_eV": 1.37, "rms_fermi_velocity_1e5_m_per_s": 4.65, "resistivity_times_mean_free_path_1e-16_ohm_m2": 123, "lowest_plasma_frequency_eV": 0.03, "highest_plasma_frequency_eV": 2.19, "resistivity_times_mean_free_path_along_best_axis_1e-16_ohm_m2": 48.4, "resistivity_times_mean_free_path_along_worst_axis_1e-16_ohm_m2": null}, "structure": {"cell": {"a": 12.935, "b": 3.607, "c": 11.348, "beta": 109.68}, "sites": [["Rb", "4i", 0.2208, 0, 0.8507], ["Rb", "4i", 0.4279, 0, 0.6848], ["Pu", "2a", 0, 0, 0], ["O", "4i", 0.1195, 0, 0.1625], ["O", "4i", 0.422, 0, 0.0656]], "relaxed_in": "r²SCAN+rVV10", "starting_structure": "a calculated one from the Alexandria database"}, "ground_state": {"method": "r²SCAN+rVV10", "program": "dft", "energy_above_hull_meV_per_atom": 2, "magnetic_order": "antiferromagnetic"}, "notes_on_the_results": {"notes": ["The plasma frequency is 2.19 eV along b, 0.93 along a and 0.03 normal to the ab plane, with a root mean square of 1.37. On their own k-mesh, these sums have 0.092 states per eV and atom at the Fermi level.", "The resistivity times λ is 48.4 × 10⁻¹⁶ Ω m² along b, 265 along a and over 100000 normal to the ab plane, with a harmonic mean of 123. A product of over 999 isn't given as a value, since it is only rough, and the k-mesh's noise can make it far too low.", "A plasma frequency under 0.2 eV may be mostly the k-mesh's noise.", "The remaining notes are on the crystal's structure and ground state.", "The ground state's moments on plutonium are the spins alone, without the orbital moments that spin–orbit coupling brings. The real moments on plutonium, and their order, may be quite different, or they may vanish.", "r²SCAN puts the filled 5f levels of plutonium too high and the empty ones too low, which can close a gap. Such salts are usually insulators, so the real crystal may well have a gap."]}, "run_times": {"this_property": ["r²SCAN+rVV10 single point with band energies, 5 runs (18 atoms, 216 k-points, spin-polarised): from 5.6 min (bands at 121 k-points) to 9.9 min (bands at 320 k-points) on 16 vCPUs (Intel Xeon), summing to 39 min.", "BoltzTraP2, band interpolation and Boltzmann transport, 3 runs (18 atoms, 10 bands): from 3 s (62 irreducible k-points) to 3 s (391 irreducible k-points) on 4 vCPUs (AMD EPYC), summing to 9 s.", "Together these used 10 vCPU-hours."]}}